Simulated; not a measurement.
{"formula": "MnTe2", "space_group": "Pnnm", "property": "magnetocrystalline anisotropy and orbital moments", "method": {"name": "r²SCAN with spin–orbit coupling, in the projected form, by second variation, summed by tetrahedra, without the spins' canting", "program": "dft", "known_error": "On 20 ferromagnetic metals in our tests, given their measured structures and orders, it had the measured easy direction for 16 and the anisotropy constant within a factor of two for 10, but another order can reverse its sign. r²SCAN has no unique form for spins that can tilt. On 60 random magnets with small cells, in the DFT code but with smearing, older PAW data and coarser k-meshes, the spin–orbit part in its multicollinear form, which we trust less, differed from the projected form's by a median of 21%, and had the other sign for 6."}, "notes": ["These values belong to the calculated collinear order, which may well not be the real one, and another order would have others.", "The anisotropy is for 0 K, and includes the dipolar energy. We haven't tested the orbital moments against measurements.", "The remaining notes are on the crystal's structure and ground state.", "r²SCAN can give a metal moments that are too large, or that the real one lacks, and can choose the wrong order.", "r²SCAN's large moments on Mn made several metals' volumes over 5% too large in our tests."], "caution": "Some of these results are doubtful; see the notes after them.", "structure": {"cell": {"a": 5.734, "b": 6.958, "c": 4.287}, "sites": [["Mn", "2a", 0, 0, 0], ["Te", "4g", 0.1937, 0.3785, 0]], "relaxed_in": "r²SCAN", "starting_structure": "a calculated one from the Materials Cloud three-dimensional crystals database, as copied in the data set Massive Atomic Diversity"}, "values": {"anisotropy_constant_MJ_per_m3": 0.053, "anisotropy_energy_meV_per_magnetic_atom": 0.028, "easy_axis": "b", "hard_axis": "c", "direction_is_clear_of_the_k_point_error": false, "orbital_moments_μB": {"spins along b": {"Mn": 0.026}, "spins along a": {"Mn": 0.043}}}, "ground_state": {"method": "r²SCAN", "program": "dft", "energy_above_hull_meV_per_atom": 26, "magnetic_order": "antiferromagnetic"}, "notes_on_the_results": {"notes": ["In the calculated order, spins are parallel out to 4.29 Å, and opposed in all of the Mn–Mn pairs at 4.99 Å and in none at 5.73 Å. The real crystal's pattern can be another.", "Spin–orbit coupling is added to the collinear state by second variation. In r²SCAN the spin moments within atomic spheres are Mn ±4.35 μB.", "The easiest direction comes out as b. Spins along a cost 0.028 meV per magnetic atom more, and along c, the hardest, 0.758. The barrier between the first two is K = 0.053 MJ/m³, to within about 0.037 from the k-points and how they are summed. K is too near its error, so which direction is easier isn't settled.", "In meV per magnetic atom, the energy along a less that along b is made of +0.062 from spin–orbit coupling in second variation with smearing, −0.007 from removing the smearing and −0.027 from the dipolar fields between the atoms (without a sample's shape). Half the change in each element's spin–orbit energy is Mn −0.259, Te +0.335. That splits what two elements cause together equally between them, and would add up to the first part if second order were exact.", "Orbital moments are means over a site's atoms, projected on orthogonalised (Löwdin) atomic orbitals, in second variation, and positive where parallel to the atom's spin.", "The elements' parts nearly cancel, so second variation may be far off a self-consistent result.", "The dipolar part is summed over the spin density of the run without spin–orbit coupling. It leaves out each atom's field on itself, taking an atom to be all the points that lie nearest to it. With touching spheres as the atoms, it would be −0.029 meV per magnetic atom, in place of −0.027.", "In its projected form, r²SCAN sees the spin density only along the direction that is being tested, so a tilt of the spins away from that direction has no exchange field. Symmetry lets the spins cant when they lie along some of these directions. The projected form leaves out the energy of that canting, which can exceed the whole anisotropy, and reverse its sign.", "The finest k-mesh has 2,048 points. The directions' energies are summed on it by tetrahedra, which have no smearing but converge more slowly with the k-mesh. The density, the spin and orbital moments and the elements' shares have a Gaussian smearing of 0.1 eV. The PAW data and the cutoff, of 528 eV, are the defaults of the DFT code.", "The remaining notes are on the crystal's structure and ground state.", "The crystal lies 26 meV per atom above another structure of this formula, a measured one (COD 1011352) in space group Pa-3."]}, "run_times": {"this_property": ["r²SCAN single point (6 atoms, 256 k-points, spin-polarised): 20 s on 4 vCPUs (Intel Xeon).", "NumPy and SciPy, dipolar sum over the spin density: 3 s on 4 vCPUs (Intel Xeon).", "r²SCAN single point with force-theorem magnetic anisotropy, continued from the converged state (6 atoms, 256 k-points, 2,048-point k-mesh for the non-self-consistent bands, spin-polarised): 3.0 min on 4 vCPUs (Intel Xeon).", "Together these used 13 vCPU-minutes."]}}